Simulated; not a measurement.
{"formula": "Ni4RhPt", "space_group": "P4/mmm", "property": "magnetocrystalline anisotropy and orbital moments", "method": {"name": "r²SCAN with spin–orbit coupling, in the projected form, by second variation, summed by tetrahedra", "program": "dft", "known_error": "On 20 ferromagnetic metals in our tests, given their measured structures and orders, it had the measured easy direction for 16 and the anisotropy constant within a factor of two for 10, but another order can reverse its sign. r²SCAN has no unique form for spins that can tilt. On 60 random magnets with small cells, in the DFT code but with smearing, older PAW data and coarser k-meshes, the spin–orbit part in its multicollinear form, which we trust less, differed from the projected form's by a median of 21%, and had the other sign for 6. In the projected form, second variation came within 10% of self-consistent runs for 56 of the 58 of those that had both."}, "notes": ["The anisotropy field is 2K/M, the magnetic hardness is √(K/μ₀M²), and the bound on the energy product is for a coercivity as large as that field.", "With so heavy an element, second variation can be a third off a self-consistent result.", "The anisotropy is for 0 K, and includes the dipolar energy. We haven't tested the orbital moments against measurements.", "An element's sites are numbered as they come in the structure.", "The remaining notes are on the crystal's structure and ground state.", "The magnetic orders were compared without spin–orbit coupling, which is strong on Rh, and can change which is lowest.", "r²SCAN can give a metal moments that are too large, or that the real one lacks, and can choose the wrong order."], "structure": {"cell": {"a": 2.622, "c": 10.556}, "sites": [["Ni", "2g", 0, 0, 0.3245], ["Ni", "2h", 0.5, 0.5, 0.17], ["Rh", "1a", 0, 0, 0], ["Pt", "1d", 0.5, 0.5, 0.5]], "relaxed_in": "r²SCAN", "starting_structure": "a calculated one from the Alexandria database"}, "values": {"anisotropy_constant_MJ_per_m3": 0.92, "anisotropy_energy_meV_per_magnetic_atom": 0.083, "easy_axis": "c", "direction_is_clear_of_the_k_point_error": true, "anisotropy_field_T": 3.2, "magnetic_hardness_parameter": 1.49, "bound_on_the_energy_product_kJ_per_m3": 104, "spin_magnetisation_T": 0.72, "orbital_moments_μB": {"spins along c": {"Ni1": 0.052, "Ni2": 0.066, "Rh": 0.065, "Pt": 0.076}, "spins along a": {"Ni1": 0.033, "Ni2": 0.057, "Rh": 0.068, "Pt": 0.106}}}, "ground_state": {"method": "r²SCAN", "program": "dft", "energy_above_hull_meV_per_atom": 54, "magnetic_order": "ferromagnetic"}, "notes_on_the_results": {"notes": ["Spin–orbit coupling is added to the collinear state by second variation. In r²SCAN the spin moments within atomic spheres are Ni1 0.90, Ni2 0.94, Rh 0.86, Pt 0.31 μB. The magnetic atoms are taken to be those of Ni1, Ni2 and Rh.", "The easy axis is c. Spins at right angles to it, along a, cost 0.083 meV per magnetic atom more, so K = 0.92 MJ/m³, to within about 0.20 from the k-points and how they are summed.", "In meV per magnetic atom, the energy along a less that along c is made of +0.121 from spin–orbit coupling in second variation with smearing, −0.037 from removing the smearing and −0.001 from the dipolar fields between the atoms (without a sample's shape). Half the change in each element's spin–orbit energy is Ni −0.016, Rh +0.139, Pt +0.145. That splits what two elements cause together equally between them, and would add up to the first part if second order were exact. Here the shares add up to +0.268, which is far from it, so they are at best a rough guide to which element causes the anisotropy.", "Orbital moments are means over a site's atoms, projected on orthogonalised (Löwdin) atomic orbitals, in second variation, and positive where parallel to the atom's spin.", "The dipolar part is summed over the spin density of the run without spin–orbit coupling. It leaves out each atom's field on itself, taking an atom to be all the points that lie nearest to it.", "In its projected form, r²SCAN sees the spin density only along the direction that is being tested, so a tilt of the spins away from that direction has no exchange field.", "By the DFT code's own check, second variation's spin–orbit part may be off even in sign, through terms of higher order in the coupling or too coarse a k-mesh.", "The finest k-mesh has 17,496 points. The directions' energies are summed on it by tetrahedra, which have no smearing but converge more slowly with the k-mesh. The density, the spin and orbital moments and the elements' shares have a Gaussian smearing of 0.1 eV. The PAW data and the cutoff, of 627 eV, are the defaults of the DFT code."]}, "run_times": {"this_property": ["r²SCAN single point (6 atoms, 648 k-points, spin-polarised): 18 s on 4 vCPUs (Intel Xeon).", "NumPy and SciPy, dipolar sum over the spin density: 2 s on 4 vCPUs (Intel Xeon).", "r²SCAN single point with force-theorem magnetic anisotropy, continued from the converged state, 2 runs (6 atoms, 648 k-points, spin-polarised): 2.4 min (5,184-point k-mesh for the non-self-consistent bands) and 5.8 min (17,496-point k-mesh for the non-self-consistent bands) on 4 vCPUs (Intel Xeon).", "Together these used 34 vCPU-minutes."]}}